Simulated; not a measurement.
{"formula": "ScPd2Ga", "space_group": "Fm-3m", "property": "surface energy and work function", "of": {"face": "(1 1 1)", "terminations": ["Sc, with Pd at 0.91 Å beneath it as cut", "Pd, with Ga at 0.91 Å beneath it as cut"]}, "method": {"name": "r²SCAN on a slab", "program": "dft", "known_error": "In our r²SCAN tests, work functions were 0.2 eV too low on average and up to 0.7 (37 faces of 16 crystals), and five elements' mean surface energies within 21% of measurement; compounds' are untested."}, "notes": ["The surface stress is rough: in our test on one face of a metal, it went from 0.8 to 1.9 N/m with the mesh and the thickness.", "The cut breaks 23.0 Sc–Pd (2.74 Å), 17.3 Pd–Pd (3.17 Å), 17.3 Sc–Ga (3.17 Å) and 11.5 Pd–Ga (2.74 Å) bonds per nm², for the two new faces together.", "The slab's two sides differ, so its energy and stress are their means, and any pair of numbers is in the order of the terminations.", "The slab is bare and stoichiometric. A learned potential (PET-OMat) chose its cut and starting positions, from which r²SCAN relaxed it, with its middle held. A reconstruction may have been missed, and no other thickness was tried."], "caution": "The crystal's structure or ground state is in some doubt; see the notes after the results.", "values": {"mean_surface_energy_J_per_m2": 1.5, "work_function_eV": [2.74, 4.31], "mean_tensile_surface_stress_averaged_over_directions_N_per_m": 2.6, "outer_atoms_move_out_from_slab_middle_A": [{"Sc": -0.09}, {"Pd": -0.31}]}, "structure": {"cell": {"a": 6.336}, "sites": [["Sc", "4a", 0, 0, 0], ["Pd", "8c", 0.25, 0.25, 0.25], ["Ga", "4b", 0.5, 0.5, 0.5]], "relaxed_in": "r²SCAN", "starting_structure": "a measured one from the Crystallography Open Database", "slab": {"atoms": 16, "thickness_A": 14.6, "surface_cell": {"a": 4.48, "b": 4.48, "gamma": 120.0}}}, "ground_state": {"method": "r²SCAN", "program": "dft", "energy_above_hull_meV_per_atom": 0, "magnetic_order": "none"}, "notes_on_the_results": {"notes": ["Another cut of this face gives 1.51 J/m², as the mean of its two sides.", "Another cut of this face gives 1.58 J/m².", "The remaining notes are on the crystal's structure and ground state.", "Learned potentials relaxed some other structures of this formula and put them higher, and DFT didn't calculate them, so one may still be lower."]}, "run_times": {"this_property": ["The learned potential PET-OMat, first guess at the structure, which DFT may not use (4 atoms): 10 s on 4 vCPUs (AMD EPYC).", "The learned potential PET-OMat, screening and relaxations of candidate slabs, 3 runs (at most 112 atoms): from 31 s (1 face) to 88 s (8 faces) on 16 vCPUs (Intel Xeon), summing to 2.5 min.", "r²SCAN relaxation in a fixed cell, 6 runs (cell with vacuum): from 18 s (16 atoms, 81 k-points, 5 steps) to 64 s (40 atoms, 45 k-points, 5 steps) on 16 vCPUs (AMD EPYC), summing to 4.2 min.", "r²SCAN single point, 8 runs: from 17 s (16 atoms, 169 k-points, cell with vacuum) to 86 s (32 atoms, 91 k-points, cell with vacuum) on 16 vCPUs (AMD EPYC), summing to 5.0 min.", "r²SCAN single point, 3 runs (4 atoms): from 37 s (3,549 k-points) to 71 s (3,393 k-points) on 4 vCPUs (AMD EPYC), summing to 2.5 min.", "Together these used 3.3 vCPU-hours.", "These runs were for 6 cuts of its faces together."]}}